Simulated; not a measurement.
{"formula": "CsGdFeO3", "space_group": "P2_1/m", "property": "magnetic ground state among collinear orders", "method": {"name": "r²SCAN+U (U = 2.5 eV on Fe)", "program": "dft", "known_error": "On oxides and halides with a U in our tests, it told rightly whether a magnet has a net moment or is an antiferromagnet in 158 of 184, missed measured ordered moments by 0.3 μB on average, and gave an order to 10 of 11 that really have none. Its competing phases and elements may have used any of our builds. Put on one zero, their energies agreed within 0.13 meV per atom in nine of ten, but about one magnetic run in fifty ended in another state."}, "notes": ["The moments are spins alone, and a site's is that within a sphere whose radius is about 0.4 of its atom's shortest bond.", "A label such as O2 counts that element's sites, in the structure's order.", "In our tests on oxides, the gap in r²SCAN with a U missed measured ones by 0.5 eV on average, and was about as often too wide as too narrow.", "With a U, an order of the d orbitals can distort a crystal far more than it really does."], "caution": "Some of these results are doubtful; see the notes after them.", "values": {"magnetic_order": "antiferromagnetic", "kind_of_order_is_decided_in_this_method": false, "net_moment_μB_per_formula_unit": 0.0, "site_moments_μB": {"Gd": [6.85, -6.85], "Fe": [3.22, -3.22], "O2": [0.06, -0.06]}, "list_of_orders": [{"order": "the ground state's order (spins opposed in all of the Fe–Fe pairs at 3.62 Å, all at 4.74 Å, half at 6.96 Å, half of the Fe–Gd pairs at 2.98 Å and all at 6.73 Å)", "energy_meV_per_magnetic_atom": -32}, {"order": "spins opposed in all of the Fe–Fe pairs at 3.62 Å, all at 4.74 Å, half at 6.96 Å, half of the Fe–Gd pairs at 2.98 Å and none at 6.73 Å", "energy_meV_per_magnetic_atom": -32}, {"order": "spins opposed in none of the Fe–Fe pairs at 3.62 Å, none at 4.74 Å, all at 6.96 Å, all of the Fe–Gd pairs at 2.98 Å and none at 6.73 Å", "energy_meV_per_magnetic_atom": -29}, {"order": "Fe opposed to Gd (spins opposed in none of the Fe–Fe pairs at 3.62 Å, none at 4.74 Å, none at 6.96 Å, all of the Fe–Gd pairs at 2.98 Å and all at 6.73 Å)", "energy_meV_per_magnetic_atom": -29}, {"order": "parallel spins", "energy_meV_per_magnetic_atom": 0}]}, "structure": {"cell": {"a": 3.614, "b": 9.332, "c": 6.95, "beta": 104.91}, "sites": [["Cs", "2e", 0.2598, 0.25, 0.5253], ["Gd", "2a", 0, 0, 0], ["Fe", "2e", 0.5353, 0.25, 0.0627], ["O", "2e", 0.949, 0.25, 0.9158], ["O", "4f", 0.4036, 0.5643, 0.7996]], "relaxed_in": "r²SCAN+U (U = 2.5 eV on Fe)", "starting_structure": "a calculated one from the Open Quantum Materials Database"}, "ground_state": {"method": "r²SCAN+U", "program": "dft", "energy_above_hull_meV_per_atom": 163}, "notes_on_the_results": {"notes": ["A second start reached a lower form with another magnetic state, so the kind of order isn't decided.", "By their coarse meshes of k-points, the list's energies can be several meV off.", "The crystal's structure is within 0.1 Å of space group Cmcm.", "The crystal's relaxation began in space group Cmcm with 12 atoms in the primitive cell, and didn't keep that symmetry.", "Started from a learned potential's guess instead, DFT relaxes the crystal into another form, with space group Cmcm and 19.03 Å³ per atom, which is 55 meV per atom lower, and which the energy above the hull doesn't count. That form is ferrimagnetic, with moments of up to 6.85 μB within atomic spheres.", "Fe spins are opposed in all of the Fe–Fe pairs at 3.61 Å and in all at 4.74 Å. Gd spins are opposed in all of the Gd–Gd pairs at 3.61 Å and in none at 4.67 Å.", "This is the lowest state found from 12 collinear starts. The list's distances and energies, per Gd or Fe atom, are from rougher runs with fewer k-points, on the structure relaxed from parallel spins. With the two compared states relaxed and with the full k-points, this state lies 34 meV per Gd or Fe atom below parallel spins. In rougher runs, whose k-points may differ, another magnetic order lies only 2.8 meV per Gd or Fe atom above the one that is given, and has a gap in r²SCAN+U that is about 0.9 eV narrower. The list leaves out further states, from −27 up.", "The electrons with a U may settle in several states, and this is the lowest that a search found in this cell. The orbitals with a U have less symmetry than the starting structure, and the atoms were free to follow."]}}